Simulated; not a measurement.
{"series": "the Si 2p line of Si that is bonded to four O at an interface, from that of the amorphous Si₃N₄ there, by the stack", "what_changes": "the stack, and the atom's own place and strain", "about": "These values are gathered from the members' own records, and the series may have further members that aren't given here. A pair of members is compared in the methods that have both. The methods disagree on it if two put it in opposite orders, each by more than any stated margin, and it's otherwise too close to tell if one is within that margin. Signs are counted likewise. A percentage is null where the mean size is within the margin. Agreement between methods doesn't show that they're right.", "quantities": [{"quantity": "its shift, in eV", "methods_and_checks": ["XPS binding energies by ΔSCF in VASP 6.6.1, with plane waves to 420 eV and PAW potentials, in the screened hybrid HSE06, the meta-GGA r²SCAN and the GGA PBEsol, each self-consistent. A binding energy is the total energy with one core electron taken from one atom, less the ground state's, with the atoms held. The valence electrons relax about the hole. The hole is spherical and has no spin, and the other core electrons are frozen, so there are no multiplets, spin–orbit splittings, satellites or widths. The structures were relaxed beforehand in our DFT code's HSE06. The runs have the one k-point (¼, ¼, ¼). The electron leaves the cell, and the hole's periodic images are removed by this study's own solution of Komsa and Pasquarello's model, with the layers' calculated optical permittivities. That leaves a lone hole at its nearest interface, with the thick layer on each side going on for ever, and with any layer of under 8.5 Å between them as it is. No layer has free carriers. Each binding energy is calculated as a difference from the same line in a gas, and put on an absolute scale by the measured Si 2p at 107.3 eV in SiH₄ (as given in Ozaki, arXiv:1607.05544, 2016). A shift uses no measured value. The valence edge of amorphous Si₃N₄ is its bulk's, at the layer's middle in the clean stack, in each functional's own bands, and a crystal's includes spin–orbit coupling. Its distance from this cell's last filled level is our DFT code's, with r²SCAN's for PBEsol. A measurement from the Fermi level is higher by that level's height over the edge. Against measurements, this study's HSE06 values (r²SCAN's at metals) were off on average by 0.32 eV (28.4%) in 55 shifts of atoms at interfaces or defects (with the right sign in 50 of the 51 of 0.3 eV or more), 0.33 eV (12.1%) in 16 shifts between layers (with the right sign in 16 of the 16 of 0.3 eV or more) and 0.42 eV (42% of a typical shift of 1 eV) in 38 lines counted from another element's or from a metal's Fermi level. Our marks are 25% with nine right signs in ten for each of the first two groups, and 0.5 eV for the third. By those, the first misses. Without GeO₂'s values, whose miss led us to change Ge's PAW file, the first group was 0.29 eV (26.6%) off, and the first misses. 49 more measured values have no calculated one. A measured peak's assignment to a bonding is itself often inferred, and some were measured on another shell, as Ga's and Ge's 3d. Of the shifts in the first two groups, Si's 36 were 0.20 eV (10.8%) off. As a test of the frozen core, HSE06's shifts between gas molecules were set against all-electron ΔSCF in PySCF: Si 2p was, on average over 5 shifts, 0.26 eV (12%) too large. Each value is one atom's, in one small model, and atoms of one bonding differ by a few tenths of an eV in a glass. The core is frozen but for the hole."], "members": [{"member": "Si135 in a stack of SiO₂ on Si₃N₄, 1.7 Å into the amorphous SiO₂ from interface 1", "HSE06": 1.46, "r²SCAN": 1.5, "PBEsol": 1.39}, {"member": "Si187 in a stack of SiO₂ on Si₃N₄ (model 2), 0.3 Å into the amorphous Si₃N₄ from interface 1", "HSE06": 1.64, "r²SCAN": 1.66, "PBEsol": 1.56}], "agreement": {"margin": 0.1, "all methods": {"on_each_member's_sign": {"agree": 2, "disagree": 0}, "on_each_pair's_order": {"agree": 1, "disagree": 0}}, "r²SCAN against HSE06": {"on_each_member's_sign": {"agree": 2, "disagree": 0}, "on_each_pair's_order": {"agree": 1, "disagree": 0}, "mean_difference": 0.03, "mean_absolute_difference_as_percent_of_the_mean_size": 1.9, "mean_absolute_difference_in_changes_between_members_as_percent_of_their_mean_size": 11.1}, "PBEsol against HSE06": {"on_each_member's_sign": {"agree": 2, "disagree": 0}, "on_each_pair's_order": {"agree": 1, "disagree": 0}, "mean_difference": -0.075, "mean_absolute_difference_as_percent_of_the_mean_size": 4.8, "mean_absolute_difference_in_changes_between_members_as_percent_of_their_mean_size": 5.6}}}]}